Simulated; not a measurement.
{"material": "amorphous SiO₂/largely crystalline HfO₂ with an oxide layer of 75% Be and 25% Y", "family": "dipole layers between amorphous silica and largely crystalline hafnia", "design": {"dopant": "Be", "codopant": "Y", "share": 25}, "added_cations_1e14_per_cm2": {"Be": 5.44, "Y": 1.81}, "method": "Learned potentials made this structure. NEP89 quenched the two films, and PET-MAD relaxed them, and then, with every mass set to 25 u, melted the middle of the stack at 5000 K, held it at 3200 K for 4.5 ps, cooled it to 1400 K in 9 ps and then to 100 K, and relaxed it. r²SCAN at 500 eV (PAW, Γ point, dipole correction) then relaxed it for up to 12 steps, towards 0.12 eV/Å. Atoms tagged 0 stayed where the potentials put them, and those tagged 2 moved as one body. The undoped stacks' and crystalline oxides' values were calculated beforehand in the DFT code, with the same PAW files. A threshold shift is the vacuum step of a blank, which is the same stack with a layer of HfO₂, less this stack's.", "check_against_measurements": "This method missed its check: for six elements, differences between mean shifts were 0.32 V off, where 0.25 was allowed and predicting no change gives 0.44. That supports a large change's direction, and not its size. The other quantities are unchecked. No measured shift was compared for Be. Measured with Y alone, in other stacks: −0.14 V for 0.1 nm of its oxide, and −0.22 V for 0.7 nm (Zheng et al., IEEE Transactions on Electron Devices, 2022).", "limits": "There is no silicon channel, gate metal or fixed charge, and the layer was put at the interface by hand. The potentials have no explicit long-range electrostatics. PET-MAD's energies favour large dipoles more than r²SCAN's do, so it probably exaggerates differences between layers. The slab's free faces can set its gap. The melt's height is fixed by an assumed volume for each oxide, which the added thickness mostly repeats.", "note": "This is one small glass. Its step scatters from glass to glass by 0.6 to 1.2 V, depending on the layer, so only the mean of many is a prediction. A state's shares are as the DFT code divides it among the atoms, and another division would give other shares.", "zero_of_the_shifts": "The blank only adds HfO₂ to HfO₂, which should shift nothing, yet its vacuum step lies 0.26 ± 0.05 V from that of the stack with no layer, for an unknown cause. So the zero of these shifts is unsure by about that much, and those from the blank were mostly more negative than the measured ones. This layer's mean shift is negative from the blank and positive from the stack with no layer, so the calculation doesn't show which way it moves a threshold.", "threshold_shift_of_all_cells_V": {"mean": -0.084, "standard_error": 0.073, "cells": 128, "mean_from_the_stack_with_no_layer": 0.18}, "r2SCAN": {"vacuum_step_hafnia_less_silica_eV": -0.711, "slab_gap_eV": 4.51, "highest_filled_state_shares": {"Si": 0.0, "O": 0.96, "Hf": 0.04, "Be": 0.0, "Y": 0.0}, "lowest_empty_state_shares": {"Si": 0.0, "O": 0.4, "Hf": 0.6, "Be": 0.0, "Y": 0.0}, "threshold_shift_V": -0.797, "largest_force_left_eV_per_angstrom": 0.066, "dopants": {"Be": {"effective_coordination_number": 3.03, "oxygen_bond_angstrom": 1.553, "share_of_its_oxygens_on_Si": 0.6, "share_of_its_oxygens_on_Hf": 0.33}, "Y": {"effective_coordination_number": 5.72, "oxygen_bond_angstrom": 2.296, "share_of_its_oxygens_on_Si": 0.33, "share_of_its_oxygens_on_Hf": 0.67}}, "Si_O_Si_bridges": 41, "oxygens_on_one_Si": 14, "O_O_bonds": 0}, "structure_from_the_learned_potentials": {"cell_angstrom": [10.5, 10.5, 28.0], "elements": "Si O O O O O O Si O Si O O Si O Si Si O O O O O O O Si O Si Si Si O Si O O Si O Si O O O Si Si O O O O O O Si Si O O O O O O Si Si O O O O O Si Si O O O O Si O Si O Si O Hf Hf O Hf Hf Hf O O Hf Hf O O Hf Hf O Hf O O O O O O O Hf O Hf Hf O O O Hf O O O O O O Hf O O Hf O O O Hf O O O Hf O O O Hf O Hf O O O O O O O Hf Hf O Hf Hf O O O O O O O O Be O Be O Be O Be O Be O Y Y Be", "tags": "00010101010100010110011010101001110000010110100111100011001011001011111012222121222122121121212221111221221122111111122222211221112121211221211111111111111111111", "positions_angstrom": [[4.192, 7.309, 6.266], [10.113, 2.678, 6.942], [5.676, 0.878, 5.144], [3.159, 2.554, 12.985], [7.445, 2.252, 6.649], [4.574, 4.679, 12.052], [2.158, 2.069, 6.42], [5.338, 8.809, 11.936], [2.629, 6.923, 6.038], [6.614, 2.363, 14.714], [1.363, 6.406, 8.366], [2.401, 5.599, 10.683], [7.486, 5.762, 8.6], [6.693, 7.176, 8.487], [5.198, 10.013, 5.963], [8.617, 0.237, 9.802], [8.448, 8.192, 6.399], [7.751, 5.39, 10.155], [9.037, 7.489, 11.454], [10.499, 6.681, 5.999], [5.989, 3.708, 5.276], [3.782, 3.406, 9.927], [0.931, 7.853, 10.476], [3.377, 1.341, 7.216], [4.354, 7.996, 15.319], [1.363, 6.176, 6.739], [3.313, 8.024, 13.993], [5.959, 2.256, 6.026], [4.184, 7.93, 12.627], [1.162, 3.162, 7.102], [6.44, 9.789, 6.984], [5.622, 3.366, 13.869], [1.142, 6.326, 9.959], [9.886, 10.06, 10.596], [8.837, 1.728, 7.246], [5.156, 6.067, 5.906], [8.263, 9.516, 8.802], [6.666, 4.734, 7.646], [5.213, 7.354, 9.104], [1.048, 9.955, 13.827], [4.788, 8.552, 5.36], [5.555, 1.261, 9.438], [4.78, 5.867, 9.665], [4.737, 2.256, 7.126], [7.541, 0.484, 10.993], [1.644, 3.34, 8.658], [6.424, 5.077, 6.052], [5.973, 0.897, 10.958], [5.008, 10.384, 11.751], [6.76, 0.939, 14.032], [0.544, 3.428, 12.973], [8.926, 6.031, 7.917], [8.643, 1.626, 8.854], [3.774, 10.405, 6.632], [1.644, 2.292, 12.6], [8.976, 5.818, 11.172], [4.245, 7.67, 7.863], [7.83, 5.786, 5.551], [5.374, 8.309, 10.376], [1.404, 4.589, 6.415], [2.334, 6.802, 14.186], [10.268, 8.634, 11.302], [8.938, 6.659, 6.406], [8.978, 0.225, 6.634], [9.301, 4.463, 17.149], [2.813, 1.052, 8.713], [10.356, 5.459, 10.415], [2.43, 2.362, 9.634], [1.641, 2.053, 10.952], [3.872, 4.982, 10.65], [8.709, 5.18, 12.618], [8.029, 9.513, 7.192], [10.494, 7.011, 17.781], [9.497, 1.5, 22.43], [4.249, 9.334, 21.329], [0.75, 7.895, 22.853], [5.998, 1.499, 22.43], [9.821, 4.204, 14.315], [9.497, 6.75, 22.428], [6.024, 2.301, 16.294], [2.499, 8.217, 21.036], [7.747, 9.337, 21.332], [2.499, 6.747, 22.426], [2.54, 2.67, 17.505], [0.745, 5.454, 22.795], [0.748, 4.083, 21.327], [7.812, 3.112, 17.307], [7.743, 5.456, 22.802], [3.937, 8.819, 17.27], [0.625, 9.392, 19.103], [7.749, 2.649, 22.856], [8.292, 9.297, 14.684], [5.998, 2.969, 21.04], [4.216, 9.646, 19.188], [7.749, 7.898, 22.856], [4.248, 7.895, 22.854], [7.747, 4.086, 21.33], [5.31, 7.181, 17.722], [7.506, 8.413, 17.411], [6.034, 0.41, 18.797], [7.714, 9.583, 19.235], [2.498, 2.967, 21.035], [4.246, 2.646, 22.854], [2.687, 0.874, 18.736], [7.743, 0.207, 22.804], [9.486, 0.248, 20.845], [2.886, 10.449, 17.06], [6.254, 4.694, 17.035], [0.751, 2.645, 22.854], [2.494, 0.243, 20.844], [0.552, 3.102, 17.52], [5.981, 9.722, 17.159], [4.51, 4.404, 19.063], [5.408, 6.212, 15.767], [0.741, 1.486, 18.876], [9.101, 9.59, 17.11], [2.304, 7.744, 17.44], [0.749, 9.333, 21.328], [9.497, 8.221, 21.041], [5.993, 0.246, 20.844], [0.745, 0.204, 22.797], [4.248, 4.084, 21.327], [2.495, 5.492, 20.843], [9.49, 1.864, 17.125], [7.296, 7.078, 15.951], [5.998, 6.747, 22.429], [5.992, 5.496, 20.842], [6.112, 5.691, 18.831], [3.77, 5.046, 16.208], [0.533, 4.32, 19.117], [4.249, 0.204, 22.8], [7.798, 6.906, 18.762], [5.999, 8.22, 21.041], [0.837, 3.983, 15.689], [9.486, 5.496, 20.843], [4.371, 3.446, 17.321], [9.538, 0.337, 18.663], [9.498, 2.971, 21.041], [2.498, 1.498, 22.427], [9.475, 5.665, 18.748], [4.248, 5.453, 22.799], [9.962, 6.111, 14.746], [7.699, 4.295, 19.162], [7.626, 1.611, 18.68], [8.053, 3.173, 15.021], [5.587, 2.4, 11.509], [6.14, 5.98, 13.926], [0.233, 8.932, 12.808], [5.607, 4.796, 13.197], [1.04, 0.91, 13.167], [4.58, 2.942, 12.67], [4.567, 1.762, 18.675], [9.43, 9.733, 15.594], [0.351, 9.932, 15.244], [0.972, 8.159, 18.177], [6.67, 8.793, 12.863], [5.118, 2.579, 10.01], [2.587, 9.46, 13.975], [8.137, 7.203, 13.909], [1.418, 6.161, 15.968], [7.202, 9.984, 13.863]]}, "structure_after_r2SCAN": {"cell_angstrom": [10.5, 10.5, 28.0], "elements": "Si O O O O O O Si O Si O O Si O Si Si O O O O O O O Si O Si Si Si O Si O O Si O Si O O O Si Si O O O O O O Si Si O O O O O O Si Si O O O O O Si Si O O O O Si O Si O Si O Hf Hf O Hf Hf Hf O O Hf Hf O O Hf Hf O Hf O O O O O O O Hf O Hf Hf O O O Hf O O O O O O Hf O O Hf O O O Hf O O O Hf O O O Hf O Hf O O O O O O O Hf Hf O Hf Hf O O O O O O O O Be O Be O Be O Be O Be O Y Y Be", "tags": "00010101010100010110011010101001110000010110100111100011001011001011111012222121222122121121212221111221221122111111122222211221112121211221211111111111111111111", "positions_angstrom": [[4.192, 7.309, 6.266], [10.113, 2.678, 6.942], [5.676, 0.878, 5.144], [3.131, 2.614, 12.992], [7.445, 2.252, 6.649], [4.556, 4.705, 12.04], [2.158, 2.069, 6.42], [5.319, 8.856, 11.893], [2.629, 6.923, 6.038], [6.616, 2.418, 14.659], [1.363, 6.406, 8.366], [2.391, 5.631, 10.687], [7.486, 5.762, 8.6], [6.693, 7.176, 8.487], [5.198, 10.013, 5.963], [8.604, 0.246, 9.798], [8.448, 8.192, 6.399], [7.75, 5.421, 10.157], [9.067, 7.544, 11.434], [10.499, 6.681, 5.999], [5.989, 3.708, 5.276], [3.761, 3.423, 9.926], [0.943, 7.896, 10.425], [3.377, 1.341, 7.216], [4.327, 8.103, 15.244], [1.363, 6.176, 6.739], [3.294, 8.148, 13.926], [5.959, 2.256, 6.026], [4.162, 7.97, 12.567], [1.162, 3.162, 7.102], [6.44, 9.789, 6.984], [5.607, 3.421, 13.841], [1.141, 6.357, 9.954], [9.895, 10.104, 10.566], [8.837, 1.728, 7.246], [5.156, 6.067, 5.906], [8.263, 9.516, 8.802], [6.666, 4.734, 7.646], [5.213, 7.354, 9.104], [1.088, 10.023, 13.807], [4.788, 8.552, 5.36], [5.563, 1.314, 9.422], [4.777, 5.869, 9.658], [4.737, 2.256, 7.126], [7.525, 0.495, 10.986], [1.644, 3.34, 8.658], [6.424, 5.077, 6.052], [5.962, 0.936, 10.943], [4.968, 10.423, 11.699], [6.755, 1.003, 13.957], [0.528, 3.528, 12.898], [8.926, 6.031, 7.917], [8.643, 1.626, 8.854], [3.774, 10.405, 6.632], [1.614, 2.358, 12.609], [8.98, 5.871, 11.154], [4.245, 7.67, 7.863], [7.83, 5.786, 5.551], [5.377, 8.339, 10.344], [1.404, 4.589, 6.415], [2.248, 6.985, 14.123], [10.302, 8.687, 11.27], [8.938, 6.659, 6.406], [8.978, 0.225, 6.634], [9.269, 4.571, 17.051], [2.813, 1.052, 8.713], [10.352, 5.493, 10.402], [2.421, 2.357, 9.64], [1.644, 2.036, 10.965], [3.853, 5.003, 10.643], [8.691, 5.239, 12.593], [8.029, 9.513, 7.192], [10.447, 7.13, 17.688], [9.449, 1.621, 22.333], [4.201, 9.454, 21.232], [0.702, 8.015, 22.756], [5.95, 1.619, 22.333], [9.808, 4.29, 14.262], [9.449, 6.87, 22.332], [6.027, 2.372, 16.234], [2.451, 8.337, 20.939], [7.699, 9.457, 21.235], [2.451, 6.867, 22.329], [2.505, 2.78, 17.413], [0.697, 5.574, 22.698], [0.7, 4.203, 21.23], [7.783, 3.214, 17.238], [7.695, 5.577, 22.705], [3.899, 8.934, 17.19], [0.576, 9.499, 18.995], [7.701, 2.769, 22.759], [8.407, 9.408, 14.477], [5.95, 3.089, 20.944], [4.176, 9.774, 19.094], [7.701, 8.018, 22.759], [4.2, 8.015, 22.758], [7.699, 4.207, 21.233], [5.287, 7.297, 17.647], [7.45, 8.526, 17.369], [5.991, 0.54, 18.703], [7.668, 9.699, 19.145], [2.45, 3.087, 20.938], [4.198, 2.766, 22.757], [2.653, 0.989, 18.642], [7.695, 0.328, 22.708], [9.438, 0.368, 20.748], [2.843, 10.557, 16.972], [6.225, 4.809, 16.932], [0.703, 2.765, 22.757], [2.446, 0.363, 20.747], [0.522, 3.208, 17.442], [5.937, 9.839, 17.078], [4.459, 4.526, 18.947], [5.39, 6.33, 15.69], [0.703, 1.596, 18.79], [9.03, 9.712, 16.993], [2.282, 7.842, 17.388], [0.701, 9.453, 21.231], [9.449, 8.342, 20.944], [5.945, 0.366, 20.747], [0.697, 0.324, 22.7], [4.2, 4.204, 21.23], [2.447, 5.613, 20.746], [9.461, 1.968, 17.037], [7.254, 7.253, 15.856], [5.95, 6.867, 22.332], [5.944, 5.616, 20.746], [6.074, 5.791, 18.743], [3.74, 5.17, 16.105], [0.498, 4.44, 19.022], [4.201, 0.324, 22.703], [7.76, 6.998, 18.678], [5.951, 8.34, 20.944], [0.821, 4.083, 15.613], [9.438, 5.617, 20.746], [4.323, 3.563, 17.218], [9.501, 0.445, 18.557], [9.45, 3.091, 20.944], [2.45, 1.618, 22.33], [9.44, 5.774, 18.65], [4.2, 5.573, 22.702], [9.936, 6.196, 14.688], [7.661, 4.4, 19.065], [7.599, 1.718, 18.603], [8.044, 3.243, 14.946], [5.567, 2.433, 11.502], [6.129, 6.046, 13.865], [0.328, 9.02, 12.737], [5.595, 4.844, 13.174], [0.968, 1.032, 13.273], [4.553, 2.997, 12.657], [4.533, 1.889, 18.576], [9.468, 9.76, 15.5], [0.432, 9.826, 15.236], [0.933, 8.273, 18.077], [6.65, 8.854, 12.81], [5.108, 2.618, 10.008], [2.661, 9.628, 13.862], [8.132, 7.286, 13.848], [1.387, 6.281, 15.904], [7.249, 10.064, 13.744]]}, "run_times": ["melt and quench of 2 cells with the learned potential PET-MAD, 64 runs (161 atoms): 2,073 to 7,025 s each on 4 vCPUs (AMD EPYC, Intel Xeon).", "r²SCAN relaxation, 128 runs (161 atoms): 112 to 794 s each on 16 vCPUs (AMD EPYC, Intel Xeon).", "HSE06 single point, 4 runs (161 atoms): 350 to 705 s each on 16 vCPUs (AMD EPYC, Intel Xeon)."]}